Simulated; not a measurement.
{"formula": "ZnBe3Se4", "space_group": "P-43m", "property": "point defect", "of": {"defect": "Al on Be's site"}, "method": {"name": "DD-RSH-CAM supercell at one k-point, with the atoms held where r²SCAN left them after a search in PBEsol, and corrected for its size", "program": "VASP 6.6.1, with our DFT code for the band gap and the permittivities, and pydefect 0.10.1 for the correction", "known_error": "Seventeen donors' levels were 0.19 eV from measured ones on average, but the six deeper than 0.1 eV were 0.4 off and the worst 1.7."}, "notes": ["Charges from +1 to −1 were calculated, in a supercell of 64 atoms whose images lie 10.6 Å apart. There, at one mean-value k-point, away from Γ, VASP relaxed eleven defect structures with PBEsol, and then, with r²SCAN, the best at each charge that the defect held. A relaxation stops, often at its first step in the second functional, once it is predicted to gain under 4 meV more in the first or 8 meV in the second, and that gain is counted. One that runs out of steps may have up to 50 meV left. The size correction (after Kumagai and Oba) uses a static permittivity of 8.1.", "VASP then ran DD-RSH-CAM on four of the defect's structures and on the perfect cell, with the atoms held. Those are the states that were stable in r²SCAN or might become so, and the hybrid hasn't tested any other charge. The valence-band top is the perfect cell's highest level, moved by r²SCAN's step from its k-point to the true top, and the gap of 4.0 eV is DD-RSH-CAM's by our DFT code. DD-RSH-CAM's share of exact exchange falls from 100% at short range to 17% at long range, which is the inverse of the crystal's electronic permittivity, and is half way between at 0.4 Å.", "Only the nearest neighbours are listed, so longer bonds may be left out.", "The remaining notes are on the crystal's structure and ground state.", "The gap in r²SCAN is typically 20 to 30% too narrow, by our tests."], "caution": "Some of these results are doubtful; see the notes after them.", "structure": {"cell": {"a": 5.293}, "sites": [["Zn", "1a", 0, 0, 0], ["Be", "3c", 0, 0.5, 0.5], ["Se", "4e", 0.2618, 0.2618, 0.2618]], "relaxed_in": "r²SCAN", "starting_structure": "a calculated one, made by putting other elements into a structure from the Materials Project or the Crystallography Open Database and relaxing it with the learned potential PET-OMat"}, "values": {"host_band_gap_eV": 4.0, "stable_charges": [1, 0, -1], "transition_levels": [{"charges": "+1/0", "above_valence_band_eV": 3.64, "below_conduction_band_eV": 0.36}, {"charges": "0/-1", "above_valence_band_eV": 3.67, "below_conduction_band_eV": 0.33}]}, "ground_state": {"method": "r²SCAN", "program": "our DFT code", "energy_above_hull_meV_per_atom": 25, "magnetic_order": "none"}, "notes_on_the_results": {"notes": ["As the Fermi level rises through the gap, the defect's charge goes from +1 to 0, then −1. (+1/0) lies 3.64 eV above the valence-band top and 0.36 eV below the conduction-band bottom. (0/−1) lies 3.67 eV above the valence-band top and 0.33 eV below the conduction-band bottom.", "Counting from the valence-band top, the study from r²SCAN's energies, in HSE06's gap of 3.6 eV, has (+1/0) at 3.14 eV; (0/−1) unsettled at 3.51 eV. That puts (+1/0) 0.42 eV below HSE06's conduction-band bottom. That study's energy at a charge of 0 isn't plain r²SCAN's, whose self-interaction tends to spread a carrier. The trapped electron's energy is taken from its orbital, as calculated in the same structure without that carrier. Not all of that study's levels are settled.", "At a charge of +1, it has 4 Se at 2.36 Å, where Be had 4 Se at 2.26 Å. At a charge of 0, with one unpaired electron and 49% of the atoms' spin on one Al and one Se, it has 4 Se at 2.41 to 2.53 Å, where Be had 4 Se at 2.26 Å, and lies 0.4 Å off the site. At a charge of −1, it has 3 Se at 2.42 to 2.52 Å, 1 Zn at 2.62 Å and 2 Be at 2.87 Å, where Be had 4 Se at 2.26 Å (of which 1 Se is now 3.38 Å away), and lies 1.2 Å off the site.", "With self-interaction taken out, the study in r²SCAN traps an electron 0.42 eV from the conduction-band bottom, at a charge of 0. Methods can differ by half an eV or more on such a carrier, even on one structure.", "The charge 0 is stable by only 0.01 eV, which is within this method's error, so it may not be stable at all."]}, "run_times": {"this_property": ["Our DFT code, r²SCAN DFPT permittivity and Born charges with their ground state (8 atoms, 54 k-points, further k-points of its own for the field's response): 15 s on 4 vCPUs (AMD EPYC).", "Our DFT code, RPA@r²SCAN dielectric matrix at one q-point with its ground state (8 atoms, 4 k-points, 1,331 empty bands, 150 eV screening cutoff): 11 s on 16 vCPUs (AMD EPYC).", "Our DFT code, DD-RSH-CAM single point (8 atoms, 32 k-points): 13 s on 16 vCPUs (AMD EPYC).", "Our DFT code, r²SCAN single point (8 atoms, 54 k-points): 6 s on 4 vCPUs (AMD EPYC).", "Our DFT code, HSE06 single point (8 atoms, 32 k-points): 10 s on 16 vCPUs (AMD EPYC).", "Our DFT code, r²SCAN single point with band energies (8 atoms, 128 k-points, bands at 4 k-points): 9 s on 4 vCPUs (AMD EPYC).", "Our DFT code, r²SCAN DFPT Γ-point phonons, permittivity and Born charges with their ground state (8 atoms, 54 k-points, further k-points of its own for the field's response): 44 s on 4 vCPUs (AMD EPYC).", "pydefect, finite-size charge corrections, 15 runs: 2 to 4 s each on 4 vCPUs, summing to 42 s.", "Its runs, timed or not, include those on the perfect crystal, and the semilocal search for the defect's structures."]}}